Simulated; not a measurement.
{"formula": "C30H32N2", "space_group": "P-1", "property": "orbital make-up of the electronic states", "method": {"name": "r²SCAN+rVV10, with Löwdin's projections of the states", "program": "our DFT code", "known_error": "In our tests on 61 crystals, our DFT code and VASP agreed within 0.05 eV on a centre and 1 point on a share nine times in ten, but another choice of orbitals often changes a share by 10 to 60% of itself, and typically moves a centre by 0.1 eV, or by 0.3 for an early metal's d and 0.7 for a metal's p."}, "notes": ["Our DFT code projects the states on free atoms' orbitals, made orthogonal by Löwdin's method, and our own script averages over energy, so counts and shares are approximate.", "A shell's centre is the mean energy of the middle 80% of its filled states, over all its element's atoms, and its marks are the means around their 10% and 90% points. Its count includes its share of the bonds, so a formally empty shell has one too.", "What a shell has below the lowest energy that is counted, as in the 2s bands of N, O and F, is left out, so its count can be short.", "Energies are from the valence-band top, and states are counted down to −12 eV. A shell may have gaps between its marks, so its centre is a mean and needn't be a level. Weight in a distant band can pull a mark far out, and the centre too.", "The shares of the highest filled and the lowest empty state are means over any states that are degenerate with them. Those within 0.3 eV can differ, since a flatter band nearby can outweigh that state.", "The rest of the states lies in shells that aren't named, such as most elements' outer s, or in no orbital, as between the atoms.", "The remaining notes are on the crystal's structure and ground state.", "In a crystal of molecules, the gap in r²SCAN+rVV10 was typically 35 to 45% narrower than by G₀W₀ in our tests."], "structure": {"cell": {"a": 6.076, "b": 9.011, "c": 10.992, "alpha": 75.81, "beta": 83.87, "gamma": 76.91}, "sites": [["C", "2i", -0.0163, 0.3981, 0.2652], ["C", "2i", 0.1119, 0.6132, 0.309], ["C", "2i", 0.0969, 0.3387, 0.6314], ["C", "2i", 0.1521, 0.4824, 0.2573], ["C", "2i", 0.1449, 0.1988, 0.5737], ["C", "2i", 0.2254, 0.555, 0.6749], ["C", "2i", 0.2224, 0.113, 0.0605], ["C", "2i", 0.2479, 0.2538, 0.9793], ["C", "2i", 0.2651, 0.4239, 0.6241], ["C", "2i", 0.248, 0.9966, 0.7557], ["C", "2i", 0.3804, 0.0347, 0.1492], ["C", "2i", 0.4338, 0.3157, -0.0125], ["C", "2i", 0.4257, 0.9658, 0.5551], ["C", "2i", 0.4068, 0.7629, 0.924], ["C", "2i", 0.4313, 0.9045, 0.8427], ["H", "2i", -0.0109, 0.1533, 0.5782], ["H", "2i", 0.0173, 0.2963, 0.2249], ["H", "2i", 0.0785, 0.0635, 0.0538], ["H", "2i", 0.1242, 0.3151, 0.9101], ["H", "2i", 0.1434, 0.0871, 0.8004], ["H", "2i", 0.1352, 0.9205, 0.7455], ["H", "2i", 0.1931, 0.2364, 0.4744], ["H", "2i", 0.2439, 0.6788, 0.3024], ["H", "2i", 0.3137, 0.446, 0.2098], ["H", "2i", 0.357, 0.621, 0.6674], ["H", "2i", 0.261, 0.7141, 0.9186], ["H", "2i", 0.2928, 0.9241, 0.5195], ["H", "2i", 0.3621, 0.9243, 0.2121], ["H", "2i", 0.4277, 0.3864, 0.5775], ["H", "2i", 0.454, 0.4258, 0.925], ["H", "2i", 0.4729, 0.1362, 0.3845], ["N", "2i", 0.3295, 0.0767, 0.6332]], "relaxed_in": "r²SCAN+rVV10", "starting_structure": "a measured one from the Crystallography Open Database"}, "values": {"filled_shells": {"C 2p": {"electrons_per_atom": 2.9, "centre_eV": -4.77, "lower_mark_eV": -9.2, "upper_mark_eV": -1.2}, "H 1s": {"electrons_per_atom": 0.7, "centre_eV": -5.56, "lower_mark_eV": -9.6, "upper_mark_eV": -2.7}, "N 2p": {"electrons_per_atom": 3.3, "centre_eV": -3.47, "lower_mark_eV": -7.9, "upper_mark_eV": 0.0}}, "shares_within_0.3_eV_of_the_valence_band_top_percent": {"N 2p": 61, "H 1s": 18, "C 2p": 13, "the rest": 8}, "shares_within_0.3_eV_of_the_conduction_band_bottom_percent": {"C 2p": 87, "H 1s": 4, "N 2p": 1, "the rest": 9}, "shares_of_the_highest_filled_state_percent": {"N 2p": 63, "H 1s": 16, "C 2p": 13, "the rest": 8}, "shares_of_the_lowest_empty_state_percent": {"C 2p": 85, "H 1s": 5, "the rest": 10}}, "ground_state": {"method": "r²SCAN+rVV10", "program": "our DFT code", "energy_above_hull_meV_per_atom": 151, "magnetic_order": "none"}, "notes_on_the_results": {"notes": ["The remaining notes are on the crystal's structure and ground state.", "Its volume ends 7% smaller than in the measured structure from which it began. The calculation leaves out thermal and zero-point expansion."]}, "run_times": {"this_property": ["Our DFT code, r²SCAN+rVV10 single point with density of states (64 atoms, 45 k-points, 420-point k-mesh for the density of states): 2.0 min on 16 vCPUs (AMD EPYC)."]}}